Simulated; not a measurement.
{"formula": "Cs4Au2BiSb", "space_group": "Amm2", "property": "lattice thermal conductivity", "of": {"temperature_K": 600}, "method": {"name": "the phonons' Boltzmann equation with three-phonon, four-phonon and isotope scattering, and wave-like tunnelling between branches, on forces from r²SCAN+rVV10", "program": "The DFT code, phono3py 4.13 and FourPhonon 1.3, with our own scripts for the force constants", "known_error": "In our tests near 300 K, some in PBEsol, crystals that were too anharmonic for this method or had imaginary modes came out at 0.3 to 4 times the measured value."}, "notes": ["Bi and Sb are ordered here on sites with like surroundings, over which a real sample may mix them at random. The conductivity is the ordered model's. Scattering by disorder is left out, so the disordered alloy's may be several times lower, above all where it mixes unlike masses.", "An element's sites are numbered in the order in which the structure lists them.", "Wavevectors q are in the reciprocal axes of the conventional cell. After ≡ comes the shortest equivalent one.", "The vibrations are calculated without spin–orbit coupling, which can shift them with such heavy atoms."], "caution": "Some of these results are doubtful; see the notes after them.", "values": {"conductivity_W_per_m_K": null}, "structure": {"cell": {"a": 7.164, "b": 11.641, "c": 7.971}, "sites": [["Cs", "4d", 0, 0.1655, 0], ["Cs", "4e", 0.5, 0.1679, 0.3644], ["Au", "4c", 0.2563, 0, 0.6883], ["Bi", "2a", 0, 0, 0.433], ["Sb", "2b", 0.5, 0, 0.9387]], "relaxed_in": "r²SCAN+rVV10", "starting_structure": "a calculated one from the Open Quantum Materials Database"}, "ground_state": {"method": "r²SCAN+rVV10", "program": "dft", "energy_above_hull_meV_per_atom": 0, "magnetic_order": "none"}, "notes_on_the_results": {"notes": ["The conductivity isn't settled, since in displacements as large as thermal motion's at 600 K the cubic forces are 41.9% of the harmonic ones, and we trust force constants of the lattice at rest only up to 30%. The fitted force constants give no imaginary phonon.", "Its phonons' widths are on average 15.1% of their frequencies, counting none as over 100%, where we trust this perturbation theory only up to 8%. Without four-phonon scattering, whose calculated rates are unsure once they are so high, the mean width would be 9.2%. The solution itself came to 0.23 W/(m K), as a mean over directions. That and the figures below may be far off, and count as no values. In our tests, crystals that were too anharmonic mostly came out at 0.4 to 0.9 times their measured conductivities, but CuI at 4 times. The force constants were fitted to the forces in 178 randomly displaced supercells, with Born charges found by perturbation theory with r²SCAN.", "By direction, the solution came to 0.20 W/(m K) along a, 0.28 along b and 0.21 along c.", "The heat capacity is 0.99 MJ/(m³ K). In displacements as large as classical thermal motion's, the cubic forces are 42% of the harmonic ones. The strongest bonds set that figure, which says little of a loosely held atom. Over all the modes, most of which carry little heat, the phonons' widths are on average 15.1% of their frequencies, and would be 9.2% without four-phonon scattering. Four-phonon collisions make 26% of the scattering of those that carry the heat.", "Half of the heat is carried by phonons below 16 cm⁻¹, and nine tenths below 58, in a spectrum that reaches 173 and whose widest gap runs from 120 to 154. Half is carried by free paths of over 3.6 nm, in modes that hold 1.4% of the heat capacity. Half is carried by phonons that are faster than 1.1 km/s, and half by those that live longer than 3.2 ps. These medians follow whichever modes still carry the heat, so more scattering can raise them.", "By frequency, in steps of 10 cm⁻¹ from zero, the shares of the heat are 22, 39, 13, 6, 6, 5 and 5%, with 4% above 70. By branch, counted from the lowest at each wavevector, the first 6 carry 22, 28, 22, 2, 3 and 2%, and the other 18 together 23%.", "These are the 8 modes with the largest shares of the heat on this mesh of 1,386 wavevectors, each with its number of equivalent wavevectors, its frequency, speed and lifetime, and their joint share: branch 2 at q = (1/11, 1/7, 1/9), ×8, 9 cm⁻¹, 1.6 km/s, 12 ps, 2.5%; branch 3 at q = (0, 0, 1/9), ×2, 10 cm⁻¹, 2.2 km/s, 17 ps, 2.2%; branch 3 at q = (1/11, 1/7, 1/9), ×8, 14 cm⁻¹, 1.9 km/s, 7.0 ps, 2.0%; branch 3 at q = (1/11, 0, 1/9), ×4, 14 cm⁻¹, 2.1 km/s, 8.9 ps, 1.7%; branch 2 at q = (1/11, 0, 0), ×2, 5 cm⁻¹, 1.2 km/s, 46 ps, 1.7%; branch 2 at q = (0, 0, 1/9), ×2, 6 cm⁻¹, 1.2 km/s, 40 ps, 1.6%; branch 3 at q = (0, 1/7, 0), ×2, 9 cm⁻¹, 2.2 km/s, 14 ps, 1.6%; branch 3 at q = (1/11, 1/7, 0), ×4, 10 cm⁻¹, 1.9 km/s, 10 ps, 1.6%. The modes nearest Γ also stand for the longer waves that the mesh misses, so their shares, and those of the lowest frequencies, depend on the mesh. The four-phonon rates are sampled at random, so the lifetime and share of a mode that is scattered mostly that way can be far off.", "It would be 23% higher without four-phonon scattering, the same with one isotope of each element, and the same by relaxation times, which treat every collision as resisting the flow. Tunnelling between modes gives 43% of it, or 0.10 W/(m K), which is left out of the shares of the heat above. Our own correction for the longest sound waves, which phono3py's mesh samples poorly, gives 5% of the conductivity. In grains of 100 nm, whose walls scatter every phonon, it is 0.22 W/(m K), or 96% as much. That includes 0.10 W/(m K) of tunnelling, which was calculated again with the walls' scattering added to the modes' widths. Of the heat in those grains, tunnelling aside, half is carried below 18 cm⁻¹ and nine tenths below 60, and the lowest three branches carry 69%. With tunnelling, the conductivity within such a grain is 0.19 W/(m K) along a, 0.27 along b and 0.20 along c. Tunnelling isn't calculated again for the mean values without four-phonon scattering and with one isotope of each element, but is held at 0.10 W/(m K).", "By the fitted force constants, the lowest optical mode at Γ is 25 cm⁻¹, with 66% of its kinetic energy on Au and 34% on Cs (20% on Cs1 and 15% on Cs2); and the lowest mode of the waves that double the cell, at the zone-boundary point q = (0, 0, 1) ≡ (0, 1, 0), is 16 cm⁻¹, moving the atoms mostly along c, with 37% of its kinetic energy on Au, 27% on Cs (14% on Cs1 and 13% on Cs2), 23% on Bi and 13% on Sb. Under 40 cm⁻¹ the fit can be off by tens of cm⁻¹, and can hide a weak instability. A mode can be low because its atoms are heavy, so these shares needn't show which atom is held most loosely.", "At 600 K its phonons are strongly damped. Heat then also shifts their frequencies, which is left out, and can change the value by a third or more.", "A separate calculation of its harmonic spectrum, by frozen waves, found no imaginary mode at its own wavevectors.", "The remaining notes are on the crystal's structure and ground state.", "Spin–orbit coupling narrows the gap in r²SCAN+rVV10 little, if at all. In our tests on such compounds of Pb, Bi or Po, that gap was typically 20 to 30% narrower than HSE06's, which may itself be too wide."]}, "run_times": {"this_property": ["Drawing of randomly displaced supercells: 2 s on 4 vCPUs (AMD EPYC).", "r²SCAN+rVV10 single point, 166 runs: from 10 s (24 atoms, 2×2×2 k-mesh) to 66 s (40 atoms, 18 k-points) on 16 vCPUs (Intel Xeon), summing to 54 min.", "r²SCAN+rVV10 single point, 16 runs: from 27 s (24 atoms, 6 k-points) to 49 s (32 atoms, 4 k-points) on 4 vCPUs (Intel Xeon), summing to 9.4 min.", "r²SCAN DFPT permittivity and Born charges with their ground state (8 atoms, 72 k-points, 336-point k-mesh for the density and further k-points of its own for the field's response): 2.0 min on 16 vCPUs (Intel Xeon).", "phono3py and FourPhonon, phonon Boltzmann transport with three-phonon scattering and randomly sampled four-phonon processes, after a fit of force constants to given forces (8 atoms, 1,386 three-phonon q-points): 4.8 min on 16 vCPUs (Intel Xeon).", "Together these used 17 vCPU-hours."]}}